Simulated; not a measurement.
{"property": "capture of carriers at a defect's level", "host": "4H-SiC", "formula": "SiC", "space_group": "P6_3mc", "defect": "B on a site of C next to S on a site of C", "symbol": "B_C–S_C", "level": "(0/-1)", "lies_on": "the hexagonal site of C and the quasi-cubic site of C", "series": ["Capture at the levels of B_C–S_C in 4H-SiC", "Capture at the (0/-1) level of B_C in 4H-SiC, alone and with a neighbouring defect", "Capture at the (0/-1) level of S_C in 4H-SiC, alone and with a neighbouring defect"], "method": "Every value is calculated by DFT, and not measured, in our plane-wave PAW DFT code. Each is under its method's name: the screened hybrid HSE06; DD-r²SCAN, which is r²SCAN with a share of 1/ε∞ = 0.151 of unscreened exact exchange; the middle-range hybrid HISS; or plain r²SCAN, whose gap is too narrow. The cell has 160 sites, on r²SCAN's lattice, with a shifted 2×2×2 k-mesh and smooth cutoffs centred on 390 eV (HSE06, DD-r²SCAN, HISS and r²SCAN). Each charge's start came from a search of many sites, shapes and spins in r²SCAN and HSE06, on an earlier build. HSE06 relaxed those starts. To find two states that a downhill path joins, one charge's structure is then given the other charge and relaxed. Each method relaxed both states at those spins, and followed each along the line through the minima, with closed shells kept unpolarised. Lower electronic states were searched for at both minima's structures, and not at the other points. The points take a looser SCF tolerance than the default, which moved a test's energy by under 0.2 meV. Where the carrier leaves its orbital on the defect, the difference of the two curves is extended as a straight line. Levels have Kumagai and Oba's correction (Phys. Rev. B 89, 195205), and count from that method's own band edges. The ions beyond the cell are added, as a second vibration that a point charge displaces, to the relaxation energies, Huang–Rhys factors, light, barriers and cross-sections. Cross-sections follow Alkauskas, Yan and Van de Walle (Phys. Rev. B 90, 075202), on each method's anharmonic curves. All take HSE06's electron–phonon coupling with the bands within 26 meV of the edge, uncorrected for the cell's charge, and a point charge's Sommerfeld factor at HSE06's harmonic mean mass. That analysis is by our own code. There is no spin–orbit coupling, dispersion term, vibrational entropy or narrowing of the gap by vibrations.", "lab_check": {"result": "This kind missed most of the marks that were set before it was compared with measurements. Only its levels passed. The figures are HSE06's, mostly for Si, Ge and GaN, and no gate oxide or silicon nitride was checked.", "levels": "Passed in HSE06 and DD-r²SCAN, and missed in the other two. 55 of 57 were found, and missed by 0.13 eV on average (10% of the gap), and by up to 0.67. DD-r²SCAN's missed by 0.13, HISS's by 0.18 and r²SCAN's by 0.28. Differences within a host missed by 0.14 eV, which is 90% of their mean size, though those over 0.2 eV had the right sign in 93% of pairs. The only three in oxides (Ga₂O₃ and ZnO) were all about 0.4 eV too shallow (34 to 71% of their depth). HSE06's gaps of GaN and AlN are 8% too narrow, and the other hybrids' 5 to 16% too wide. Oxides' gaps may be further off.", "relaxation_energies": "Missed. 20 were too large by 0.17 eV on average (53% of the measured mean), as an offset and not a factor, and the other hybrids' were larger still. In GaN about 0.07 eV of that comes from how the measured ones are defined. Changes within a host were good to 28%, and those over 0.1 eV had the right sign in 96% of pairs. Ten phonon energies were 37% too low, largely as they leave out the ions beyond the cell.", "light": "Missed. All 16 energies were too low, by 0.45 eV on average (17%; DD-r²SCAN's missed by 12% and HISS's by 11%) and by up to 1.3 in ZnO, though changes over 0.2 eV within a host all had the right sign. Ten widths in GaN were within 11% on average, but their order was unreliable.", "cross_sections": "Missed badly. 30 of 44 got a value. The 16 that release under three times their relaxation energy were off by a median factor of 10, and by up to 10⁵. The other 14 were off by a median factor of about 6,000, and by up to 10¹⁰ or more, nearly all too low, as were all 7 at attractive centres.", "barriers": "Missed. The cross-sections' own had a value for only 11, which missed by 0.02 eV on average, or as much as their size. Of the 16 classical barriers on the curves, 8 were under 0.1 eV, and the rest were 0.12 to 2.3 eV. So a high barrier or a small cross-section here doesn't show that the real capture is slow."}, "known_error": "A random sample, of 69 levels of 25 defects, was repeated in HSE06 in a cell about twice as large, at one k-point. In gaps over 2 eV the levels moved by 0.3% of the gap on average, the relaxation energies by 1.5% of their mean and the barriers by 5% of theirs. In narrower gaps those were 1.3%, 7% and 27%, the last mostly in a few cases. Cross-sections typically moved under twofold, but at worst by over 10⁵ (in Ge). By the later, fuller set of those repeats, about one in nine distances between the minima, and one in seven Huang–Rhys factors, moved by 10% or more. Searching 26 crossings in all coordinates changed their barriers by about 20% of their mean, and lowered 5 by over 0.1 eV. In a small cell, VASP's HSE06 repeated 172 sums of the two relaxation energies to 0.3% of their mean in the wider gaps, and to 0.5% in the narrower. In one more it ended in another electronic state, and was 55% higher. A barrier that rests on an extended curve is rough. Searching 61 defects again, with three times the random moves, found a lower state at 7 of their 183 stable charges (4%).", "definitions": "Q is the mass-weighted distance along the straight line from the higher charge's minimum (x = 0) to the lower's (x = 1). A charge's relaxation energy is its energy at the other's structure above its own minimum. Its phonon energy is from the cell's curvature along Q about that minimum, and its Huang–Rhys factor counts the phonons in its relaxation. A barrier on the curves is the least classical energy at which the two states meet, with the carrier at its band's edge. Tunnelling or a crossing off the line can make a real activation energy far lower, and a repulsive centre's field adds to it. Marcus's is (released − λ)²/4λ, for the mean relaxation energy λ, where the two are within twofold. A capture is inverted if it releases more than the final charge's relaxation energy. Light's energies are vertical ones, between the level and that band's edge. They're given where they lie in the gap and both charges keep the carrier on the defect, and don't show that it glows. A width is at half height, for a Gaussian. It takes one vibration along the line for all those in the cell, and so is narrower than they would give wherever soft and stiff ones both take part. A cross-section is for direct capture by many phonons alone, into one final structure, and is the coefficient over √(3kT/m), with the density-of-states mass. It leaves out capture through excited or hydrogen-like states, other vibrations, Auger capture and light, so a real one can be far larger. The carrier is taken to be in its band, though many oxides trap holes by themselves. A host's atom between the sites, with an empty site beside it, has sometimes just swung aside by about 1 Å, with its bonds whole. A small v is a vacancy.", "notes_with_values_in_HSE06_unless_they_name_another_method": ["Some of these results are doubtful; see the notes after them."], "band_gap_eV": {"HSE06": 3.14, "DD-r²SCAN": 3.5, "HISS": 3.68, "r²SCAN": 2.61}, "level_above_valence_band_eV": {"HSE06": 3.06, "DD-r²SCAN": 3.24, "HISS": 3.47, "r²SCAN": 2.65}, "distance_between_the_minima_u½Å": {"HSE06": 1.24, "DD-r²SCAN": 1.18, "HISS": 1.23, "r²SCAN": 1.16}, "longest_move_of_an_atom_Å": {"HSE06": 0.19, "DD-r²SCAN": 0.17, "HISS": 0.18, "r²SCAN": 0.18}, "part_of_each_relaxation_energy_from_ions_beyond_the_cell_eV": 0.09, "states": [{"charge": 0, "net_spin_μB": 1, "structure_in_HSE06": "One S lies on a 4-fold site of C, with 4 Si at 2.16 to 2.30 Å. One B lies on a 4-fold site of C, with 4 Si at 1.87 to 1.92 Å. Those two atoms are 3.17 Å apart.", "relaxation_energy_eV": {"HSE06": 0.58, "DD-r²SCAN": 0.63, "HISS": 0.69, "r²SCAN": 0.52}, "phonon_energy_meV": {"HSE06": 44, "DD-r²SCAN": 53, "HISS": 54, "r²SCAN": 46}, "Huang_Rhys_factor": {"HSE06": 12.0, "DD-r²SCAN": 11.0, "HISS": 12.0, "r²SCAN": 10.0}}, {"charge": -1, "net_spin_μB": 0, "structure_in_HSE06": "One S lies on a 4-fold site of C, with 4 Si at 2.14 to 2.47 Å. One B lies on a 4-fold site of C, with 4 Si at 1.88 to 1.92 Å. Those two atoms are 3.19 Å apart. Of the host's other atoms, these have drawn together: Si–Si from 3.08 to 2.51 Å, Si–Si from 3.08 to 2.52 Å and Si–Si from 3.08 to 2.51 Å.", "relaxation_energy_eV": {"HSE06": 0.34, "DD-r²SCAN": 0.41, "HISS": 0.46, "r²SCAN": 0.29}, "phonon_energy_meV": {"HSE06": 49, "DD-r²SCAN": 53, "HISS": 57, "r²SCAN": 46}, "Huang_Rhys_factor": {"HSE06": 6.0, "DD-r²SCAN": 6.7, "HISS": 7.3, "r²SCAN": 5.2}}], "electron_capture": {"reaction": "B_C–S_C(0) + e⁻ → B_C–S_C(-1)", "centre": "neutral", "energy_released_eV": {"HSE06": 0.08, "DD-r²SCAN": 0.26, "HISS": 0.21, "r²SCAN": -0.04}, "barrier_on_the_curves_eV": {"HSE06": 0.08, "DD-r²SCAN": 0.02, "HISS": 0.05}, "Marcus's_barrier_eV": {"HSE06": 0.08, "DD-r²SCAN": 0.03, "HISS": 0.06, "r²SCAN": 0.12}, "absorbed_light_that_frees_the_carrier_eV": {"HSE06": 0.66, "DD-r²SCAN": 0.89, "HISS": 0.9, "r²SCAN": 0.48}, "direct_multiphonon_cross_section_at_300_K_cm²": {"HSE06": 1.8e-15, "DD-r²SCAN": 1.8e-14, "HISS": 5e-15, "r²SCAN": 1.6e-16}, "its_range_among_the_hybrids_in_decades": 1.0, "in_HSE06": {"coupling_eV_per_u½Å": 0.1, "coupling_taken_at": "B_C–S_C(-1)", "Sommerfeld_factor_at_300_K": 1.0, "coefficient_at_300_K_cm³_per_s": 3.6e-08, "cross_section_cm²": {"150 K": 1.5e-15, "450 K": 2.2e-15}, "its_activation_energy_near_300_K_eV": 0.01}}, "hole_capture": {"reaction": "B_C–S_C(-1) + h⁺ → B_C–S_C(0)", "centre": "attractive", "energy_released_eV": {"HSE06": 3.06, "DD-r²SCAN": 3.24, "HISS": 3.47, "r²SCAN": 2.65}, "barrier_rests_on_an_extended_curve_in": "HISS and r²SCAN", "barrier_on_the_curves_eV": {"HSE06": "over 2.5", "DD-r²SCAN": "over 2.5", "HISS": "over 2.5"}, "Marcus's_barrier_eV": {"HSE06": "over 2.5", "DD-r²SCAN": "over 2.5", "HISS": "over 2.5", "r²SCAN": "over 2.5"}, "emitted_light_eV": {"HSE06": 2.49, "DD-r²SCAN": 2.62, "HISS": 2.78, "r²SCAN": 2.13}, "its_width_at_0_K_eV": {"HSE06": 0.49, "DD-r²SCAN": 0.51, "HISS": 0.53, "r²SCAN": 0.47}, "doubts_on_the_cross_section": "In HSE06 the capture releases over three times its relaxation energy, where one vibration gives far too little, and other routes usually take over. An attractive centre often captures much faster through its hydrogen-like states.", "direct_multiphonon_cross_section_at_300_K_cm²": {"HSE06": "under 1e-24", "DD-r²SCAN": "under 1e-24", "HISS": "under 1e-24", "r²SCAN": "under 1e-24"}, "in_HSE06": {"coupling_eV_per_u½Å": 0.0048, "coupling_taken_at": "B_C–S_C(0)", "Sommerfeld_factor_at_300_K": 13.0}}, "agreement_between_methods": {"the_level_lies": {"in the gap's upper half": "HSE06, DD-r²SCAN and HISS", "outside the gap": "r²SCAN"}, "the_lower_barrier_on_the_curves_is": {"the electron's": "HSE06, DD-r²SCAN, HISS and r²SCAN"}, "the_electron's_capture_is": {"not inverted": "HSE06, DD-r²SCAN, HISS and r²SCAN"}, "the_hole's_capture_is": {"inverted": "HSE06, DD-r²SCAN, HISS and r²SCAN"}, "range_of_λ_among_the_hybrids_as_percent_of_its_mean": 22}, "atoms_in_HSE06": {"orbital_that_takes_the_carrier": "By Löwdin's projections at x = 0.5 and one k-point, which can make like atoms differ, it has 25% on Si7 (mostly p), and 21% on the half of the atoms that is furthest from the defect.", "bonds_and_near_distances_that_change_most_Å_from_0_to_-1": ["Si7–Si9 2.705 → 2.505", "Si7–Si8 2.700 → 2.510", "Si7–Si10 2.708 → 2.521", "Si7–S1 2.301 → 2.470", "Si9–C2 1.905 → 1.953", "Si8–C1 1.888 → 1.932"], "columns": "atom | place at x = 0, in Å from the defect's middle | move to x = 1, in Å | moments at x = 0 and 1, in μB | Bader charges likewise", "nearest_atoms": ["S1 | -0.79 0.48 1.29 | 0.00 0.02 0.01 | 0.03 0.00 | -1.61 -1.58", "B1 | 0.79 -0.48 -1.29 | 0.00 0.00 0.00 | 0.00 0.00 | -2.85 -2.86", "Si1 | -0.80 0.43 -0.91 | 0.00 0.00 0.03 | 0.00 0.00 | 2.65 2.66", "Si2 | 0.77 -2.28 -0.64 | 0.00 0.00 0.00 | 0.00 0.00 | 2.71 2.71", "Si3 | 2.34 0.44 -0.64 | 0.00 0.00 0.00 | 0.00 0.00 | 2.71 2.70", "Si4 | 0.77 -0.47 -3.21 | 0.00 0.00 0.00 | 0.00 0.00 | 2.72 2.72", "Si5 | -2.53 -0.59 1.97 | 0.02 0.00 -0.01 | 0.01 0.00 | 2.85 2.85", "Si6 | 0.98 -0.59 1.95 | -0.02 0.00 -0.01 | 0.01 0.00 | 2.84 2.84", "Si7 | -0.77 2.65 2.05 | 0.00 0.18 0.07 | 0.20 0.00 | 2.56 2.04", "Si8 | -2.30 4.88 1.90 | 0.05 -0.03 0.02 | 0.06 0.00 | 2.84 2.81", "Si9 | -0.77 4.00 4.40 | 0.00 0.00 -0.07 | 0.07 0.00 | 2.83 2.79", "Si10 | 0.75 4.88 1.89 | -0.05 -0.02 0.02 | 0.06 0.00 | 2.84 2.81", "C1 | -3.85 5.75 1.26 | 0.01 -0.01 0.01 | 0.01 0.00 | -2.86 -2.85", "C2 | -0.78 3.98 6.30 | 0.00 0.00 -0.02 | 0.01 0.00 | -2.86 -2.85"]}, "curves_in_HSE06": {"columns": "x | Q in u½Å | the cell's energy in eV above its own minimum, of B_C–S_C(0) | of B_C–S_C(-1). Brackets mark a point that the curve leaves out, as one charge's electrons are changing their state there or before it, and a dash one that wasn't obtained.", "points": ["-2.55 | -3.17 | 2.623 | –", "-2.09 | -2.59 | 1.442 | –", "-1.75 | -2.17 | 0.854 | (1.207)", "-0.58 | -0.72 | 0.083 | (0.438)", "0.00 | 0.00 | 0.000 | 0.256", "0.25 | 0.31 | 0.025 | 0.168", "0.50 | 0.62 | 0.109 | 0.087", "0.75 | 0.93 | 0.261 | 0.025", "1.00 | 1.24 | 0.489 | 0.000", "1.61 | 2.01 | 1.415 | 0.211", "2.01 | 2.49 | 2.306 | 0.634", "2.43 | 3.02 | 3.579 | 1.427", "2.85 | 3.55 | 5.194 | 2.626"]}, "host_crystal": {"primitive_cell_Å": ["3.0779 0.0000 0.0000", "-1.5390 2.6655 0.0000", "0.0000 0.0000 10.0772"], "supercell_matrix": [[0, 4, 0], [2, -1, -1], [-5, -2, 0]], "nearest_image_Å": 12.3, "means_over_directions_in_r²SCAN": {"optical_permittivity": 6.64, "static_permittivity": 10.0, "mean_longitudinal_optical_phonon_meV": 121}, "masses_of_one_band_and_valley_in_HSE06": {"electron": {"density_of_states": 0.35, "harmonic_mean": 0.34}, "hole": {"density_of_states": 1.6, "harmonic_mean": 0.68}}}, "notes_on_the_results": {"notes_with_values_in_HSE06_unless_they_name_another_method": ["In r²SCAN the level lies outside the gap, so one of the two charges would give up its carrier to a band."]}, "run_times": ["HSE06 relaxation and search for lower electronic states in our DFT code, 3 runs (160 atoms): 22 to 31 s each on one H100.", "HSE06 in our DFT code: both charges' relaxations, the points of both curves, and the searches for lower electronic states (160 atoms): 239 s on one H100.", "HSE06 relaxation of the perfect supercell, and band edges in the primitive cell, in our DFT code (160 atoms): 12 s on one H200.", "HSE06 electron–phonon couplings with the band edges in our DFT code (160 atoms): 107 s on one H100.", "DD-r²SCAN in our DFT code: both charges' relaxations, the points of both curves, and the searches for lower electronic states (160 atoms): 256 s on one H100.", "DD-r²SCAN relaxation of the perfect supercell, and band edges in the primitive cell, in our DFT code (160 atoms): 15 s on one H100.", "HISS in our DFT code: both charges' relaxations, the points of both curves, and the searches for lower electronic states (160 atoms): 257 s on one H100.", "HISS relaxation of the perfect supercell, and band edges in the primitive cell, in our DFT code (160 atoms): 33 s on one H200.", "r²SCAN in our DFT code: both charges' relaxations, the points of both curves, and the searches for lower electronic states (160 atoms): 938 s on 32 vCPUs (AMD EPYC 9755).", "r²SCAN relaxation of the perfect supercell, and band edges in the primitive cell, in our DFT code (160 atoms): 17 s on 32 vCPUs (AMD EPYC)."]}